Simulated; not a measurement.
{"formula": "BaCaAg2Zn2", "space_group": "P-3m1", "property": "relaxed structure and formation energy", "method": {"name": "r²SCAN", "program": "dft", "known_error": "On alloys and other crystals with few anions or none in our tests, it missed measured formation enthalpies by 0.05 eV per atom and volumes by 1.5% on average. Its competing phases and elements may have used any of our builds. Put on one zero, their energies agreed within 0.13 meV per atom in nine of ten, but about one magnetic run in fifty ended in another state."}, "notes": ["A learned potential took the relaxation's first steps, and DFT finished it. No distortion of lower symmetry was looked for, except any that an order of spins or orbitals brings, so the crystal may be unstable against one.", "The hull is built from a list of measured and predicted phases of these elements, in the same method. Most of those were relaxed by a learned potential and then loosely by DFT, which in a few left the potential's cell as it was.", "In our tests the cohesive energies of 22 transition metals missed by 0.4 eV per atom on average, and a compound carries its elements' errors in proportion.", "The states at the Fermi level are averaged over about 0.1 eV.", "The formation energy is relative to bcc Ba, fcc Ca, fcc Ag and hcp Zn.", "Our list of phases has no other structure of this formula, so none was compared."], "values": {"formation_energy_eV_per_atom": -0.272, "energy_above_hull_meV_per_atom": 32, "cohesive_energy_eV_per_atom": 2.41, "band_gap_eV": 0.0, "states_at_fermi_level_per_eV_per_atom": 0.6, "unenhanced_sommerfeld_coefficient_mJ_per_K2_per_mol_of_atoms": 1.42, "density_g_per_cm3": 5.69, "volume_Å3_per_atom": 25.48, "magnetic_order": "none", "dimensions_of_bonding": 3, "is_polar": false, "nearest_neighbours_Å": {"Ag–Zn": 2.69, "Ca–Zn": 3.14, "Ba–Ag": 3.63}, "neighbours": {"Ba": "6 Ag at 3.63 Å, 6 Zn at 3.63 Å and 2 Ca at 4.05 Å", "Ca": "6 Zn at 3.14 Å, 6 Ag at 3.14 Å and 2 Ba at 4.05 Å", "Ag": "4 Zn (3 at 2.69 and 1 at 3.24 Å), 3 Ca at 3.14 Å and 3 Ba at 3.63 Å", "Zn": "4 Ag (3 at 2.69 and 1 at 3.24 Å), 3 Ca at 3.14 Å and 3 Ba at 3.63 Å"}, "lowest_mixture_of_other_formulas": [{"formula": "BaAg2", "space_group": "P6/mmm", "share_of_atoms": 0.5, "formation_energy_eV_per_atom": -0.291, "structure_is_from": "the Materials Project"}, {"formula": "CaZn2", "space_group": "Imma", "share_of_atoms": 0.5, "formation_energy_eV_per_atom": -0.318, "structure_is_from": "the Materials Project"}], "energy_above_that_mixture_meV_per_atom": 32}, "structure": {"cell": {"a": 4.666, "c": 8.108}, "sites": [["Ba", "1a", 0, 0, 0], ["Ca", "1b", 0, 0, 0.5], ["Ag", "2d", "1/3", "2/3", 0.2999], ["Zn", "2d", "1/3", "2/3", 0.6994]], "relaxed_in": "r²SCAN", "before_relaxation": {"source": "a calculated one from the Alexandria database", "space_group": "P-3m1", "cell": {"a": 4.767, "c": 7.949}, "sites": [["Ba", "1a", 0, 0, 0], ["Ca", "1b", 0, 0, 0.5], ["Ag", "2d", "1/3", "2/3", 0.3018], ["Zn", "2d", "1/3", "2/3", 0.6981]]}}, "notes_on_the_results": {"notes": ["The BaAg₂ in the mixture lies 7 meV per atom below a measured form, which is in space group Imma (COD 2009180).", "No lower state came from starting with parallel spins."]}, "run_times": {"relaxation_and_ground_state": ["The learned potential PET-MAD, first guess at the structure, which DFT may not use (6 atoms): 10 s on 4 vCPUs (AMD EPYC).", "r²SCAN single point, 5 runs (6 atoms): from 7 s (243 k-points, light settings) to 12 s (648 k-points) on 4 vCPUs (AMD EPYC), summing to 48 s.", "r²SCAN relaxation (6 atoms, 288 k-points, 4 steps): 16 s on 4 vCPUs (AMD EPYC).", "r²SCAN single point with band energies (6 atoms, 375 k-points, bands at 161 k-points): 23 s on 4 vCPUs (AMD EPYC).", "Together these used 6.5 vCPU-minutes."]}}